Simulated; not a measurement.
{"formula": "VSbF10", "space_group": "P-1", "property": "refractive index and optical absorption", "method": {"name": "r²SCAN+rVV10 by independent particles, moved to HSE06's gap, without excitons, local fields, phonons or spin–orbit coupling", "program": "dft", "known_error": "In our tests on 54 crystals with direct gaps over 1.2 eV, it missed the refractive index measured below the gap by 3% on average, while Abbe numbers were about a quarter too high, and absorption near the edge was often only half the measured."}, "notes": ["Local fields would lower the index and the absorption most for light polarised perpendicular to its chains. If p, d or f levels of Sb form a band edge, spin–orbit coupling mixes them, which can brighten a weak or forbidden transition, though not one that parity forbids, and can shrink the spread between polarisations.", "The onsets share the error of HSE06's gap. We have no test on such crystals, and in our tests on other compounds of early transition metals HSE06 was usually wider than the measured gap, mostly an edge of absorption, by 0.4 to 1.0 eV.", "The remaining notes are on the crystal's structure and ground state.", "The gap of a halide in r²SCAN+rVV10 is typically 25 to 35% too narrow, by our tests."], "caution": "The crystal's structure or ground state is in some doubt; see the notes after the results.", "values": {"refractive_index_at_long_wavelengths": 1.56, "electronic_permittivity": 2.43, "refractive_index_at_589_nm": 1.58, "refractive_index_at_589_nm_by_polarisation": {"at 38° from b": 1.54, "at 3° from a": 1.58, "at 42° from c": 1.63}, "birefringence_at_long_wavelengths": 0.077, "birefringence_at_589_nm": 0.085, "abbe_number": 35, "onset_of_direct_absorption_at_1_per_μm_eV": 4.77, "onset_above_band_gap_eV": 0.17, "onset_of_direct_absorption_at_10_per_μm_eV": 5.41, "direct_absorption_at_589_nm_per_μm": 0, "efficiency_of_an_ideal_solar_cell_0.5_μm_thick_by_direct_absorption_percent": 0.0}, "structure": {"cell": {"a": 5.493, "b": 7.071, "c": 9.345, "alpha": 84.1, "beta": 73.52, "gamma": 80.49}, "sites": [["V", "2i", 0.1543, 0.3897, 0.2385], ["Sb", "2i", 0.4564, 0.2426, 0.6972], ["F", "2i", -0.0107, 0.2687, 0.162], ["F", "2i", 0.0909, 0.2804, 0.4141], ["F", "2i", 0.1622, 0.5928, 0.1208], ["F", "2i", 0.2202, 0.0709, 0.7391], ["F", "2i", 0.1941, 0.4514, 0.6556], ["F", "2i", 0.276, 0.9357, 0.2644], ["F", "2i", 0.3155, 0.5578, 0.3474], ["F", "2i", 0.3511, 0.3269, 0.892], ["F", "2i", 0.455, 0.2809, 0.1666], ["F", "2i", 0.4407, 0.7886, 0.5079]], "relaxed_in": "r²SCAN+rVV10", "starting_structure": "a guess, made by putting other elements into another crystal's structure, and relaxing or resizing it with learned potentials"}, "ground_state": {"method": "r²SCAN+rVV10", "program": "dft", "energy_above_hull_meV_per_atom": 0, "magnetic_order": "none"}, "notes_on_the_results": {"notes": ["Every transition is moved up by 1.58 eV, which makes the least direct gap 4.60 eV, as in HSE06. That is also its band gap.", "The transition across r²SCAN+rVV10's least direct gap, at Γ, is forbidden or nearly so: its Kane energy 2|p|²/m is under 0.01 eV. The first transition at that point whose mean Kane energy is 1 eV or more lies 1.79 eV higher.", "Some polarisation reaches 1 per μm at 4.60 eV, and at 4.81 eV all of them do, a spread of 0.21 eV. The first polarisation lies at 4° from a and the last along a, 5° apart. In between, the strongest absorption falls back to 0.91 per μm, at 4.72 eV.", "Up to 12 eV, the mean ε₂, smoothed, has 5 peaks, of which the lowest in energy and the most prominent are 2.6 at 6.4 eV, 1.5 at 7.5 eV, 2.3 at 9.4 eV and 2.1 at 10.2 eV.", "The remaining notes are on the crystal's structure and ground state.", "The crystal's relaxation moved far from the starting structure."]}, "run_times": {"this_property": ["HSE06 single point with band energies (24 atoms, 18 k-points, bands at 9 k-points): 38 s on 16 vCPUs (AMD EPYC).", "r²SCAN+rVV10 single point with independent-particle optics, 2 runs (24 atoms, 60 k-points): 27 s (1 k-point for the optics, 49 empty bands) and 3.6 min (83 empty bands) on 16 vCPUs (AMD EPYC).", "Together these used 75 vCPU-minutes."]}}